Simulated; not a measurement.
{"formula": "Y2ZrAu6", "space_group": "C2/m", "property": "optical response and colour of a metal", "method": {"name": "r²SCAN", "program": "dft", "known_error": "In our tests on 21 metals, its reflectance near 633 nm missed the measured one by 4 percentage points in the median, but by 19 to 28 in copper, TiN and AuAl₂, and in an earlier test by 38 in VN."}, "notes": ["The spectrum is that of independent particles, without local fields or spin–orbit coupling. The free electrons' damping isn't calculated, but taken as 0.1 eV. The transitions between bands are smeared by 0.1 eV, and their lifetimes, which would smooth peaks and dips, are left out.", "A reflectance is a flat surface's at normal incidence, and the colour is that of its mirror reflection in daylight. They and ε are means over polarisations. The film is free-standing and has that mean ε, and the sunlight is AM1.5G. The sphere is far smaller than the wavelength, and a value for a range is a mean over photon energy.", "r²SCAN puts the filled d bands of Au too high, so any transitions from them begin too low, in a true metal by some tenths of an eV.", "The lowest plasmon is taken as the first energy at which ε₁ rises through zero with an ε₂ under 2, or under 5 if that zero is sharp. The strongest peak of energy loss can lie far higher. Over 8 eV ε₁ often grazes zero, so the plasmon can be many eV wide, and another zero could have counted. Its energy hasn't been tested against measurement."], "values": {"unscreened_plasma_energy_of_free_electrons_eV": 3.18, "least_unscreened_plasma_energy_over_polarisations_eV": 2.78, "polarisation_of_plasmon_and_onset": "in the direction in which the crystal conducts best", "lowest_plasmon_eV": 11.45, "interband_onset_eV": null, "reflectance_percent": {"450 nm": 41, "550 nm": 49, "633 nm": 52, "650 nm": 52}, "permittivity_at_633_nm": {"ε1": 0.39, "ε2": 18}, "interband_ε2": {"0.5 eV": 93, "0.75 eV": 47, "1 eV": 29, "1.25 eV": 19, "1.5 eV": 16, "2 eV": 17, "3 eV": 11, "5 eV": 10}, "colour_CIELAB": {"L*": 75, "a*": 1, "b*": 8, "C*": 8}, "sunlight_absorbed_by_an_opaque_piece_percent": 46, "daylight_through_a_10_nm_film_percent": 31, "width_of_hyperbolic_range_eV": 0.0, "absorption_of_a_small_sphere_in_water_um2_per_um3": {"400 to 700 nm": 18, "700 to 1350 nm": 6.6}, "mean_interband_ε2_from_800_to_2500_nm": 36}, "structure": {"cell": {"a": 5.152, "b": 16.105, "c": 5.129, "beta": 120.1}, "sites": [["Y", "4g", 0, 0.3337, 0], ["Zr", "2c", 0, 0, 0.5], ["Au", "4i", 0.3387, 0, 0.1689], ["Au", "8j", 0.1622, 0.1597, 0.3342]], "relaxed_in": "r²SCAN", "starting_structure": "a calculated one from the Alexandria database"}, "ground_state": {"method": "r²SCAN", "program": "dft", "energy_above_hull_meV_per_atom": 89, "magnetic_order": "none"}, "notes_on_the_results": {"notes": ["The free electrons' plasma energy is 3.18 eV (3.8 at 26° from a, 2.8 along b and 2.8 at 56° from c). The plasmon is given for light polarised in the direction in which the crystal conducts best. That polarisation's ε₁ first rises through zero at 1.43 eV, but with an ε₂ of 17 that is too damped to count as a plasmon. The lowest zero that is sharp, or has little loss, is the plasmon at 11.45 eV.", "For light polarised in the direction in which the crystal conducts best, the ε₂ of the transitions between bands is already over 1 at 0.3 eV, the lowest energy that is looked at, so no onset is given. A clear window, in which it stays under 1 just above the plasmon, is looked for only where the plasmon lies under 5 eV.", "At 633 nm, by axis, ε is −3.2 + 16i along b, −0.86 + 18i at 15° from c and 5.3 + 19i at 45° from a. Depending on the polarisation, the reflectance runs from 49 to 54%, a contrast of 5 points.", "The absorption of a small sphere of it in water has no strong, clear peak between 0.5 and 5 eV, but rises to 46 μm² per μm³ by 5 eV. The sphere's plasmon needs ε₁ near −3.5 and a small ε₂.", "From 1.22 eV to 2.83 eV, ε₁ is negative for one polarisation and positive for another, and that is the widest of several such stretches. But to count as hyperbolic it has to be larger in size than ε₂ in both, and no such range is 0.05 eV wide. Within that stretch it comes nearest at 1.43 eV, where ε is −11 + 19i along b and 8.0 + 14i at 51° from a."]}, "run_times": {"this_property": ["r²SCAN single point with independent-particle optics (9 atoms, 324 k-points, 143 bands, k·p interpolation between the k-points): 4.0 min on 4 vCPUs (Intel Xeon)."]}}